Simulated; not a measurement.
{"formula": "Tl2BiP2S7", "space_group": "C2/c", "property": "relaxed structure and ground state", "method": {"name": "vdW-DF2", "program": "VASP 6.6.1", "in_general": "The crystal is relaxed with density functional theory in VASP, a plane-wave PAW code, using vdW-DF2, a nonlocal van der Waals functional, with spin. DFT starts from a learned potential's guess (PET-MAD or PET-OMat) where that lies near the starting structure, and from the starting structure too where the guess goes far. A few collinear magnetic orders are tried wherever a moment survives, and the relaxation keeps the starting symmetry unless such an order lowers it. All this is at 0 K, for perfectly ordered crystals, without zero-point energy, spin–orbit coupling or a Hubbard U. VASP gives the energies, forces and stresses, and our own optimiser moves the atoms and the cell, with the stress corrected for the finite cutoff.", "caveats": ["Spin–orbit coupling, which is left out, may narrow this gap. In our tests on 266 insulators with bismuth, pooled over methods from PBE and r²SCAN to hybrids and G₀W₀, it took 0.45 eV off the gap in the median, and up to 1.7."]}, "structure": {"cell": {"a": 24.111, "b": 6.958, "c": 19.341, "beta": 120.49}, "sites": [["Tl", "8f", 0.0088, 0.0428, 0.3838], ["Tl", "8f", 0.1824, 0.4851, 0.527], ["Bi", "8f", 0.164, 0.4369, 0.7475], ["P", "8f", 0.0494, 0.4635, 0.809], ["P", "8f", 0.1621, 0.0196, 0.1349], ["S", "8f", 0.0321, 0.4648, 0.901], ["S", "8f", 0.0963, 0.2141, 0.8041], ["S", "8f", 0.1004, 0.2138, 0.5845], ["S", "8f", 0.1005, 0.2998, 0.3044], ["S", "8f", 0.1077, 0.2681, 0.1033], ["S", "8f", 0.2154, 0.0207, 0.7609], ["S", "8f", 0.2289, 0.0267, 0.0942]], "relaxed_in": "vdW-DF2", "starting_structure": "a measured one from the Crystallography Open Database", "before_relaxation": {"space_group": "C2/c", "cell": {"a": 22.964, "b": 6.694, "c": 18.472, "beta": 121.2}, "sites": [["Tl", "8f", 0.011, 0.0234, 0.3864], ["Tl", "8f", 0.1819, 0.4988, 0.5269], ["Bi", "8f", 0.1605, 0.4558, 0.7454], ["P", "8f", 0.0488, 0.4824, 0.8112], ["P", "8f", 0.1624, 0.0021, 0.1348], ["S", "8f", 0.0242, 0.4837, 0.8996], ["S", "8f", 0.0985, 0.2295, 0.8104], ["S", "8f", 0.0986, 0.2356, 0.5827], ["S", "8f", 0.1015, 0.2754, 0.3088], ["S", "8f", 0.1048, 0.252, 0.0982], ["S", "8f", 0.2168, 0.0349, 0.7642], ["S", "8f", 0.2305, 0.0085, 0.0931]]}}, "values": {"volume_Å3_per_atom": 29.12, "density_g_per_cm3": 4.3, "formation_energy_eV_per_atom": -0.429, "band_gap_eV": 1.94, "least_direct_gap_eV": 1.98, "magnetic_order": "none"}, "measured": ["Measured at 175 K: a = 22.964 Å, b = 6.694 Å, c = 18.472 Å and β = 121.20° (McGuire et al., Chemistry of Materials, 2005; COD 4000519). The relaxed volume is 15.1% larger. In the measured cell, the relaxed fractional coordinates put every atom within 0.22 Å of its measured place."], "notes_on_the_results": {"notes": ["Relaxed Tl₂BiP₂S₇: space group C2/c, 48 atoms in the primitive cell, 29.12 Å³ per atom, 4.30 g/cm³", "Neighbours: Tl1 has 9 S at 3.34 to 3.73 Å [1 more S at 4.26 Å]. Tl2 has 6 S at 3.20 to 3.76 Å [2 more S at 3.90 to 3.93 Å]. Bi has 7 S at 2.84 to 3.16 Å. P1 has 3 S (1 at 2.02, 1 at 2.09 and 1 at 2.10 Å) and 1 P at 2.32 Å. P2 has 4 S (1 at 2.07, 1 at 2.08 and 2 at 2.12 Å). S1 has 1 P at 2.02 Å and 3 Tl (1 at 3.20, 1 at 3.46 and 1 at 3.56 Å). S2, S4 and S5 have 1 P at 2.07 to 2.10 Å, 1 Bi at 2.84 to 3.16 Å and 2 Tl at 3.33 to 3.73 Å. S3 has 1 P at 2.08 Å, 1 Bi at 3.13 Å and 3 Tl (1 at 3.31, 1 at 3.49 and 1 at 3.56 Å). S6 has 1 P at 2.12 Å, 2 Bi at 3.05 and 3.11 Å and 1 Tl at 3.56 Å. S7 has 1 P at 2.12 Å, 1 Bi at 2.84 Å (P–S–Bi 93°) and 2 Tl at 3.61 and 3.76 Å. The shortest Bi–P distance is 3.52 Å and Tl–P 3.80 Å.", "DFT ends in this structure both from the starting structure and from a learned potential's guess.", "Formation energy: −0.429 eV per atom, from hcp Tl (space group P6_3/mmc), rhombohedral Bi (space group R-3m), black P (space group Cmce; measured enthalpies usually start from red P or else from white P, which lies higher) and orthorhombic S₈ (space group Fddd).", "Magnetism: no moments survive from a start with parallel spins.", "Band gap (vdW-DF2): 1.94 eV, indirect, from the zone-boundary point k = (0.5, 0.5, 0) to a point near k = (0.31, 0, −0.54). The least direct gap is 1.98 eV, at a point near k = (0.31, 0, −0.54). Spin–orbit coupling, which is left out, may narrow this gap. In our tests on 266 insulators with bismuth, pooled over methods from PBE and r²SCAN to hybrids and G₀W₀, it took 0.45 eV off the gap in the median, and up to 1.7. Here k is in the reciprocal axes of the conventional cell."]}, "run_times": {"this_calculation": ["The learned potential PET-MAD, first guess at the structure, which DFT may not use (48 atoms): 35 s on 4 vCPUs (AMD EPYC).", "VASP, vdW-DF2 single point, 2 runs (48 atoms, 5 k-points, spin-polarised, light settings): 3.5 to 4.0 min each on 32 vCPUs (AMD EPYC).", "The learned potential PET-OMat, finite-difference Hessian to precondition DFT's relaxation, 4 runs (48 atoms): 14 to 17 s each on 4 vCPUs (Intel Xeon), summing to 62 s.", "VASP, vdW-DF2 relaxation, 4 runs (48 atoms): from 8.3 min (3 k-points, 3 steps) to 25 min (5 k-points, 10 steps) on 32 vCPUs (AMD EPYC), summing to 71 min.", "VASP, vdW-DF2 single point with band energies (48 atoms, 10 k-points, bands at 70 k-points): 65 min on 32 vCPUs (AMD EPYC).", "Together these used 77 vCPU-hours."]}}